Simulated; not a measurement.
{"film": "Ni", "face": "Ni(111)", "precursor": "Ni(CH2CHCH2)Cp", "co_reactants": ["O2", "CH3OH"], "abbreviations": {"CpH": "cyclopentadiene, C5H6", "Cp": "cyclopentadienyl, C5H5"}, "about": "A calculated cycle of thermal atomic layer deposition (ALD), in growth on one face of the film itself, so it says nothing of nucleation on another material. Its values are calculated, and use a measurement only where they say so. The precursor and the process may never have been tried, and volatility wasn't calculated. * marks an adsorbed species, (g) a gas and (s) a solid. Formulas show which atoms are joined, and no multiple bonds.", "caveat": "In rev-vdW-DF2's tests of this slab with Cl, CO and an adatom, a finer k-mesh than the energies' moved an energy of adsorption by up to 0.01 eV (0.8%), a wider cell (where the site was the same) by 0.007 eV (0.4%), and more held layers by 0.01 eV (0.6%), where the percentages are of those energies' mean size. r²SCAN+rVV10 makes the clean slab a stronger magnet than rev-vdW-DF2 does (0.81 μB an atom against 0.65), and can stand apart on it: counted from CH₄ and H₂, it puts a C atom 0.48 eV higher, against at most 0.13 on the pure metals without spin.", "series": ["Thermal ALD on Ni(111) with O2 and then CH3OH, in which the metal's precursor changes", "Thermal ALD on Ni(111) from Ni(CH2CHCH2)Cp, in which the co-reactant changes", "Thermal ALD from Ni(CH2CHCH2)Cp and O2 and then CH3OH, in which the film or its face changes"], "conditions": "Ni(CH2CHCH2)Cp at 10 Pa for 2 s, then O2 at 100 Pa for 10 s, then CH3OH at 100 Pa for 10 s, each followed by 5 s in vacuum.", "method": {"slab": "The slab was cut from the crystal at rev-vdW-DF2's lattice (a = 3.497 Å), and is 6.1 Å thick, with its lowest 50% of atoms held. It's a magnet in rev-vdW-DF2, with up to 0.7 μB on an atom, and the learned potentials that proposed its structures take no spin.", "dft": "Plane-wave PAW DFT in our DFT code. Each adsorbed fragment and each step was calculated alone on a slab about 11 to 14 Å wide. Learned potentials proposed poses and paths, and rev-vdW-DF2 gave the structures and the adsorbates' harmonic vibrations. r²SCAN+rVV10, optB88-vdW and RPBE are single points on those. optB88-vdW is close kin to rev-vdW-DF2, so their agreement shows little. RPBE has no dispersion, and can leave a molecule unbound on those structures, which acts as a false barrier to its landing, so its kinetics means little for bulky precursors.", "network": "The steps were listed by rule: the loss of each ligand, the scissions of small fragments, chosen transfers of H and of ligands, and the ways to volatile products. A step outside that list may be faster. A metal complex or silane that any of our cycles doses is taken only in the pose in which it lands, even where a step makes it on the face. Some have a form that is lower by 0.2 to about 2 eV, so such a step can be far too slow. A larger ligand breaks down only by the one or two routes that a rough search with the learned potential PET-MAD found easiest, and takes H in one order. That choice matters: for one Ru precursor, adding other cycles' carbon fragments cut the growth 7 to 600 times, and the precursor's own deposition thousands of times.", "rates": "Harmonic transition-state theory, on the adsorbates' own modes less a saddle's lowest, with those under 50 cm⁻¹ raised to that, and ideal gases with their full entropy. There's no tunnelling, and equivalent paths count once. Diffusion and a molecule's landing in its adsorbed state are assumed to have no barrier. An atom joins or leaves a solid, with no barrier, as a bare adatom. On a flat face a lone one usually lies well above the solid, so the last ligand may leave more easily at a real step or island. A metal atom can also do so with one of the face's O, as at a kink, and in a further run with one halogen. Either can give etching, which may or may not be real. Where DFT's layers of a compound film's own elements, or of Al or Zn, gather into islands, atoms also pass straight between those and the solids, which can speed etching as well as growth, though a step's values are a lone adatom's. Other atoms first have to leave theirs.", "simulation": "Our own mean-field rate equations, with 15 sites a nm² and nothing fitted to measurements, ran from the clean face for up to 100 cycles. Residues can go on building up for thousands, so even a growth that isn't marked as still changing may later fall, or stop. By-products never return, one with a metal, Si or B but no C or H leaves no faster than its vapour pressure in that functional allows (where it isn't also a reactant, and the calculated solids and 100 Pa of O2 can make it up; RPBE's is often many powers of ten above the others', and can give false etching), and the face keeps its structure. In a cycle, residues stay on top and block the face, and a solid that their chemical potentials favour is only noted. The precursor was also run by itself, on the steps that all its cycles on this face share, and once more with its metal's carbides, nitrides, oxides and phosphides free to grow and one atomic layer of the film within reach. Any carbon of its own can also become graphite, with no barrier, in a third such run, and in no other. In those three its own O, and its N except on a nitride, are crowded as its other fragments are. No other solid has a surface of its own, so the model can miss the growth of an oxide that ends a real window. The cycles ended sooner only where they repeated exactly, or were very slow to integrate. Any others are marked as still changing if their deposit varied by over 5% plus 0.005 atoms a nm² in the last 30, unless they swing. A swing's mean can depend on the time steps. Bare foreign adatoms that are under 1e-20 a site name no solid, unless the face also holds islands of them, or bare carbon chains.", "crowding": "A fragment's binding weakens as in DFT's layers of it, or of one with the same two or more atoms other than H, and steeply beyond the densest, which a small cell can make too sharp for a large ligand. Any other, and NH3, is raised by the layer's spreading pressure times its van der Waals footprint, and if it's volatile by at most its binding. Any attraction in DFT's layers is left out, unless single atoms gather into islands. A gas with a calculated vapour pressure counts as volatile above 1e-4 Pa, a sharp switch that can itself start or stop the growth. Only this cycle's own layers lend their curves, so another cycle on this face may crowd the same fragment differently. A molecule that may lie on top of the layer takes almost no room, so one that evaporates slowly can pile up past a layer. A metal complex's saddle is raised as its reactants are, and any other by the mean of its two sides. There are no hydrogen bonds between unlike species, so NH3 and H2O are hindered too much. In 5678 of our rev-vdW-DF2 calculations of a fragment or a saddle in a layer of another, made after this rule was chosen, the mean rise was 0.52 eV, and 0.80 eV by this rule, whose mean error was 0.50 eV (77% of the rises' mean size). 40% of those layers were of O, CO, Cl or F, and 75% on pure metals. A full layer can jam, since a step's products need their whole size in it, which can give a false lack of growth. Growth can be very sensitive to those sizes: making one residue 7% smaller cut one cycle's a hundredfold, and giving fragments that differ only in H their own sizes, in place of one, moved some onsets by over 200 K, in several functionals alike. The model also assumes that H crowds only H, that bare metal atoms crowd only each other, that a co-reactant's own O, N, halogen, Si, B, Al or Zn species crowd only each other (but for O beside a halide or oxide precursor), and that all the rest crowd each other. In DFT's layers those groups do crowd each other. The assumption stands in for a real layer's defects and for reactions on top of it, so the groups' amounts can add up to more than a real face holds. One further run has a single group. Where a layer was calculated in two cells, and its lone fragment binds more strongly in the wider one than in the narrower, that gain is left out, as is any smaller repulsion."}, "checks_against_measurements": ["This model missed our pass mark against published processes (70% of each outcome right, and temperatures within 50 K, better than guessing their median and 75% in order). So did an earlier version, whose cases guided its changes. It ran at its own doses, on flat faces, and is fitted to no case, but wasn't built blind to any. Growth counted, self-limited or not, at any temperature that the paper tried, unless one foreign solid stayed favoured. The figures are rev-vdW-DF2's. Its new cases are too few for a pass. Of 6 processes that grew the metal, it grew it in 3, but all of those are just old cases with one more dose. In 6 that grew an oxide or a nitride, it grew no metal, but nothing else either. For 7 precursors, its temperatures of decomposition were a mean 219 K from the published ones (42% of the absolute temperature; +162 K with its sign), or 120 K (23%; +40 K) if their carbon can become graphite, against 85 K for guessing their median. Many of the published ones are only upper bounds, and one is disputed. On the old cases, which are no test of the changes, it grew the metal in 19 of the 24 that did (RPBE in 4, and rev-vdW-DF2 in 2 if every adsorbate crowds every other), and wrongly in 3 of the 11 that didn't. It was off by 78 K (16%; +58 K) in 18 lowest reported temperatures of growth, against 47 K for guessing, and by 267 K (50%; +255 K) in 8 of decomposition, or 126 K (24%; +37 K) with graphite, against 86 K. Temperatures outside 50 to 650 °C count as those ends, and without graphite 9 of the 15 precursors didn't decompose below 650 °C. Most of the processes that grew the metal burn the ligands of Ru, Rh or Ir, and none confirms the model's growth from a chloride, or of a silicide or an aluminide.", "The model also missed our pass mark on published processes for Co, Cu, Ni, Pt, W and four nitrides, with no silicide or aluminide among them. They were listed beforehand, but the model was then changed after runs on closely related cycles, and a few weren't calculated. In rev-vdW-DF2 it grew the metal in 13 of 15 that did (7 if every adsorbate crowds every other, and 4 in RPBE), though two of those were only a Cu precursor's own decomposition. The count stayed at 13 until more of nitrogen's steps were added, which made it 14, but that came after these results had been seen, so the gain is no test. It grew the metal in just 2 of 12 more that had been set aside as poorer tests. It grew a conducting nitride in 2 of 10 that did, and only from 450 °C. Of 28 that gave an oxide, another nitride or nothing, it wrongly grew the conductor in 11 (4 with that crowding), and nothing in 14. With O₂ or O₃ as the only co-reactant, all 12 processes of Co, Cu, Ni and W really gave oxides, but it gave the metal in 7. It was off by a mean 122 K (23% of the absolute temperature; +89 K with its sign) in 11 lowest reported temperatures of growth, most of all on the nitrides, against 79 K for guessing their median. In 11 temperatures of decomposition, many only bounds and none on Cu or Ni, it was off by 264 K (51%; +264 K), or 135 K (26%; +84 K) with graphite, against 66 K. Those figures count as 650 °C the 2 that didn't grow below that, and the 7 that didn't decompose (1 with graphite).", "Against the tabulated enthalpies of 26 whole reactions of 12 precursors (halides, carbonyls and RuO₄), for each molecule of precursor, the mean absolute error was 1.57 eV (47% of the mean size) in rev-vdW-DF2, 1.59 (47%) in r²SCAN+rVV10, 1.94 (57%) in optB88-vdW and 1.76 (52%) in RPBE. Every one was too far uphill in every method, so the methods' spread doesn't show this error. VASP repeated three of them in all but RPBE, and was a further 0.05 to 0.36 eV uphill (2% to 13% of the error). In rev-vdW-DF2, 93 differences between them of over 0.3 eV (5.1 on average) were 15% off, and 95% had the right sign. So rev-vdW-DF2 missed our pass mark (0.5 eV and 15%). For 3 that burn two precursors' ligands, the mean absolute error was 5.53 eV (8.9% of the mean size) in rev-vdW-DF2, 4.46 (7.1%) in r²SCAN+rVV10, 5.67 (9.1%) in optB88-vdW and 4.88 (7.8%) in RPBE. So rev-vdW-DF2 missed our pass mark (the same).", "Against 15 barriers of small molecules on Ru, Rh, Ir and NiAl, derived from measurements (three are those of functionals that match molecular beams, one of them RPBE), the mean absolute error was 0.41 eV (46% of the mean size) in rev-vdW-DF2, 0.50 (55%) in r²SCAN+rVV10, 0.35 (39%) in optB88-vdW and 0.16 (18%) in RPBE. On average rev-vdW-DF2 put the 7 from the gas 0.56 eV (77%) too low, the 5 splittings on the surface 0.29 eV (31%) too low and the 3 recombinations 0.28 eV (22%) too high. In rev-vdW-DF2, 29 differences between them of over 0.2 eV (0.87 on average) were 58% off, and 86% had the right sign. So rev-vdW-DF2 missed our pass mark (0.2 eV and 25%, with differences under 50% off and 85% right in sign). RPBE met it. Trends between faces are barely tested. No measured case had a halogen, a precursor or a large ligand, or was on Mo or a silicide.", "Against 9 binding energies of H, O and small molecules on Ru, Rh and Ir, derived from measurements, the mean absolute error was 0.33 eV (29% of the mean size) in rev-vdW-DF2, 0.49 (43%) in r²SCAN+rVV10, 0.33 (29%) in optB88-vdW and 0.29 (25%) in RPBE. In rev-vdW-DF2, all of them were too strong. RPBE's error is mostly that of NH₃ and two alkanes, which it binds too weakly or not at all. In rev-vdW-DF2, 7 differences between them of over 0.2 eV (0.61 on average) were 25% off, and 100% had the right sign. So rev-vdW-DF2 missed our pass mark (0.2 eV and 25%, with differences under 50% off and 85% right in sign). Trends between faces are barely tested. No measured case had a halogen, a precursor or a large ligand, or was on Mo or a compound."], "this_network": {"fragments": 94, "steps": {"with a saddle": 165, "with no saddle on their lowest proposed path": 1, "with an estimated top": 7}, "layers": 13}, "how_steps_are_given": "Each functional's list is the reaction energy and the barrier (electronic, in eV), and log10 of the rate constant per second at 200, 300 and 400 °C. All are for the bare face, and count from reactants that lie apart, so crowding changes them. A rate is the constant times each reactant's coverage, and a landing's is for one site at its dose's pressure. The bonds and the prefactor are rev-vdW-DF2's, and the prefactor goes with the electronic barrier at 300 °C. The lists of fastest steps rank only scissions, chosen transfers and desorption, and not additions or most other reverse steps, which may be faster.", "cycle": {"simulation": "rev-vdW-DF2's at 300 °C", "outcome": "self-limited growth", "its last cycle's balance for each Ni atom, to two figures, without traces but with side reactions, which an endless supply of gas can make huge": "Ni(CH2CHCH2)Cp(g) + 18 CH3OH(g) + 10 O2(g) → Ni(s) + 9.7 CO2(g) + 0.51 HCHO(g) + 16 CO(g) + 39 H2(g) + 2.5 H2O(g)", "route": "One closed route along that cycle's net flows, for one unit of Ni. Others run beside it, so its net reaction needn't be the balance. On balance this route takes up no CH3OH.", "net": {"reaction": "Ni(CH2CHCH2)Cp(g) + 77/10 O2(g) → Ni(s) + 37/5 CO2(g) + 3/5 CO(g) + 5 H2(g)", "electronic energy, and free energy at 200, 300 and 400 °C with each gas at 1 bar, in eV": {"rev-vdW-DF2": [-30.83, -33.68, -34.14, -34.61], "r²SCAN+rVV10": [-30.12, -32.96, -33.42, -33.9], "optB88-vdW": [-31.1, -33.94, -34.4, -34.88], "RPBE": [-30.42, -33.26, -33.72, -34.2]}, "agreement": "The functionals agree on the sign at 300 °C, where they differ by up to 0.98 eV, or 3% of its mean size.", "by_other_methods": {"about": "Enthalpy at 298 K, partly from measurement. The gases and the solid's free atoms are in each method, in Gaussians, with rev-vdW-DF2's vibrations. The atoms condense by their elements' measured enthalpies of sublimation (CRC Handbook, 2000), and a compound forms from its elements in rev-vdW-DF2. It has no spin–orbit coupling, whose lowering of a heavy atom would put deposition further downhill. No rate or simulation uses it. Against the tabulated enthalpies of 12 reductions of gaseous halides and oxides by H₂, the mean absolute error was 0.46 eV (20% of the mean size) in ωB97M-V, 0.55 (23%) in ωB97M(2) and 0.35 (15%) in CCSD(T). So ωB97M-V missed our pass mark (0.5 eV and 15%). On the 26 reactions by which the slabs' methods were checked, the mean absolute error was 0.72 eV (21% of the mean size) in ωB97M-V, 0.85 (25%) in ωB97M(2) and 0.32 (9.4%) in CCSD(T). On the 3 that burn ligands, the mean absolute error was 1.68 eV (2.7% of the mean size) in ωB97M-V, 1.68 (2.7%) in ωB97M(2) and 0.32 (2.1%) in CCSD(T) (on the 1 that gave a value). No scored case had Rh or Ir. The double hybrid ωB97M(2) can break down on Ni and Co complexes: it gives 4.0 eV for Ni(CO)4 → Ni + 4 CO, over twice CCSD(T)'s 1.9. No scored case had Co.", "enthalpy_at_25_°C_eV": {"CCSD(T)": -32.7, "ωB97M-V": -33.09, "ωB97M(2)": -31.46}}}, "doses": [{"dose": "Ni(CH2CHCH2)Cp", "sum": "Ni(CH2CHCH2)Cp(g) + 3/5 O* → Ni(s) + CCHCCHC* + 3/5 CHCCHC* + 3/5 CO(g) + 17/5 H2(g)", "steps": [{"step": "Ni(CH2CHCH2)Cp(g) → Ni(CH2CHCH2)(Cp)*", "rev-vdW-DF2": [-1.08, 0.0, 3.8, 3.8, 3.7], "r²SCAN+rVV10": [-1.18, 0.0, 3.8, 3.8, 3.7], "optB88-vdW": [-1.03, 0.0, 3.8, 3.8, 3.7], "RPBE": [0.55, 0.55, -6.0, -4.9, -4.1]}, {"step": "Ni(CH2CHCH2)(Cp)* → Ni(CH2CHCH2)* + (Cp)*", "rev-vdW-DF2": [-1.5, 8.1, 8.8, 9.3], "r²SCAN+rVV10": [-1.48, 0.52, 7.5, 8.3, 8.9], "optB88-vdW": [-1.55, 0.48, 8.0, 8.7, 9.2], "RPBE": [-1.3, 0.77, 4.9, 6.1, 7.0], "bonds_at_the_saddle": "Ni–C 1.99 Å", "log10_prefactor": 12.9}, {"step": "(Cp)* → CHCHCHCHCH*", "rev-vdW-DF2": [0.52, 0.9, 3.6, 5.2, 6.3], "r²SCAN+rVV10": [0.49, 0.91, 3.6, 5.1, 6.3], "optB88-vdW": [0.61, 0.97, 2.9, 4.6, 5.8], "RPBE": [0.7, 1.02, 2.4, 4.2, 5.4], "bonds_at_the_saddle": "C–C 2.04 Å", "log10_prefactor": 13.2}, {"step": "CHCHCHCHCH* → CHCHCCHCH* + H*", "rev-vdW-DF2": [-0.2, 0.35, 10.6, 11.0, 11.4], "r²SCAN+rVV10": [-0.29, 0.24, 11.8, 12.1, 12.2], "optB88-vdW": [-0.19, 0.39, 10.2, 10.7, 11.1], "RPBE": [-0.16, 0.39, 10.1, 10.7, 11.1], "bonds_at_the_saddle": "C–H 1.65 Å", "log10_prefactor": 14.1}, {"step": "CHCHCCHCH* → CHCHCCHC* + H*", "rev-vdW-DF2": [0.1, 0.72, 6.6, 7.8, 8.6], "r²SCAN+rVV10": [0.14, 0.75, 6.3, 7.5, 8.4], "optB88-vdW": [0.15, 0.77, 6.0, 7.3, 8.2], "RPBE": [0.17, 0.8, 5.7, 7.0, 7.9], "bonds_at_the_saddle": "C–H 1.79 Å", "log10_prefactor": 14.1}, {"step": "CHCHCCHC* → CCHCCHC* + H*", "rev-vdW-DF2": [0.12, 0.75, 6.4, 7.6, 8.4], "r²SCAN+rVV10": [0.19, 0.8, 5.8, 7.1, 8.0], "optB88-vdW": [0.17, 0.81, 5.8, 7.1, 8.0], "RPBE": [0.2, 0.84, 5.4, 6.8, 7.8], "bonds_at_the_saddle": "C–H 1.80 Å", "log10_prefactor": 14.2}, {"step": "Ni(CH2CHCH2)* → Ni* + CH2CHCH2*", "rev-vdW-DF2": [0.11, 0.42, 7.8, 8.5, 9.0], "r²SCAN+rVV10": [-0.05, 0.32, 8.9, 9.4, 9.8], "optB88-vdW": [0.26, 0.46, 7.4, 8.1, 8.7], "RPBE": [0.72, 0.9, 2.7, 4.3, 5.4], "bonds_at_the_saddle": "Ni–C 2.65 Å", "log10_prefactor": 12.2}, {"step": "CH2CHCH2* → CH2CHCH* + H*", "rev-vdW-DF2": [0.0, 0.55, 8.3, 9.1, 9.7], "r²SCAN+rVV10": [0.01, 0.59, 7.9, 8.8, 9.4], "optB88-vdW": [0.04, 0.6, 7.8, 8.7, 9.4], "RPBE": [0.07, 0.62, 7.5, 8.5, 9.2], "bonds_at_the_saddle": "C–H 1.75 Å", "log10_prefactor": 14.0}, {"step": "CH2CHCH* → CHCHCH* + H*", "rev-vdW-DF2": [-0.13, 0.45, 9.5, 10.1, 10.6], "r²SCAN+rVV10": [-0.06, 0.5, 8.9, 9.7, 10.3], "optB88-vdW": [-0.11, 0.49, 9.0, 9.8, 10.3], "RPBE": [-0.05, 0.51, 8.8, 9.6, 10.2], "bonds_at_the_saddle": "C–H 1.70 Å", "log10_prefactor": 14.1}, {"step": "CHCHCH* → C2H2* + CH*", "rev-vdW-DF2": [-0.28, 0.75, 5.2, 6.6, 7.6], "r²SCAN+rVV10": [-0.17, 0.81, 4.7, 6.1, 7.1], "optB88-vdW": [-0.23, 0.83, 4.5, 6.0, 7.0], "RPBE": [-0.25, 0.81, 4.7, 6.1, 7.2], "bonds_at_the_saddle": "C–C 1.98 Å", "log10_prefactor": 13.2}, {"step": "2 CH* → C2H2*", "times": "1/5", "rev-vdW-DF2": [-0.32, 0.75, 5.0, 6.5, 7.4], "r²SCAN+rVV10": [-0.52, 0.66, 6.0, 7.3, 8.1], "optB88-vdW": [-0.28, 0.78, 4.6, 6.1, 7.2], "RPBE": [-0.31, 0.78, 4.7, 6.2, 7.2], "bonds_at_the_saddle": "C–C 1.90 Å", "log10_prefactor": 13.0}, {"step": "C2H2* → CHC* + H*", "times": "6/5", "rev-vdW-DF2": [0.31, 1.13, 2.9, 4.8, 6.1], "r²SCAN+rVV10": [0.29, 1.13, 2.9, 4.8, 6.2], "optB88-vdW": [0.34, 1.17, 2.4, 4.4, 5.8], "RPBE": [0.39, 1.24, 1.7, 3.9, 5.3], "bonds_at_the_saddle": "C–H 1.77 Å", "log10_prefactor": 14.7}, {"step": "2 CHC* → CCHCHC*", "times": "3/5", "rev-vdW-DF2": [-0.29, 1.1, 1.1, 3.2, 4.6], "r²SCAN+rVV10": [-0.21, 1.11, 1.0, 3.1, 4.5], "optB88-vdW": [-0.34, 1.11, 1.0, 3.1, 4.6], "RPBE": [-0.37, 1.12, 0.9, 3.0, 4.5], "bonds_at_the_saddle": "C–C 1.98 Å", "log10_prefactor": 12.8}, {"step": "CCHCHC* + O* → CCHCHCO*", "times": "3/5", "rev-vdW-DF2": [0.28, 1.37, -0.8, 1.7, 3.5], "r²SCAN+rVV10": [0.48, 1.5, -2.2, 0.6, 2.5], "optB88-vdW": [0.19, 1.31, -0.2, 2.2, 3.9], "RPBE": [0.02, 1.25, 0.4, 2.7, 4.3], "bonds_at_the_saddle": "C–O 1.85 Å", "log10_prefactor": 13.7}, {"step": "CCHCHCO* → CHCHC* + CO*", "times": "3/5", "rev-vdW-DF2": [-0.67, 0.52, 8.0, 8.9, 9.5], "r²SCAN+rVV10": [-0.59, 0.46, 8.5, 9.4, 10.0], "optB88-vdW": [-0.57, 0.63, 6.8, 7.9, 8.7], "RPBE": [-0.63, 0.53, 7.8, 8.7, 9.4], "bonds_at_the_saddle": "C–C 1.81 Å", "log10_prefactor": 13.4}, {"step": "CHCHC* → CCHC* + H*", "times": "3/5", "rev-vdW-DF2": [0.14, 0.79, 6.0, 7.3, 8.2], "r²SCAN+rVV10": [0.15, 0.82, 5.6, 7.0, 7.9], "optB88-vdW": [0.19, 0.84, 5.3, 6.7, 7.7], "RPBE": [0.21, 0.87, 5.0, 6.5, 7.5], "bonds_at_the_saddle": "C–H 1.79 Å", "log10_prefactor": 14.2}, {"step": "CCHC* + CH* → CHCCHC*", "times": "3/5", "rev-vdW-DF2": [-0.42, 0.84, 4.1, 5.7, 6.8], "r²SCAN+rVV10": [-0.58, 0.83, 4.2, 5.8, 6.9], "optB88-vdW": [-0.39, 0.88, 3.7, 5.4, 6.5], "RPBE": [-0.42, 0.87, 3.8, 5.5, 6.6], "bonds_at_the_saddle": "C–C 1.93 Å", "log10_prefactor": 13.1}, {"step": "CO* → CO(g)", "times": "3/5", "rev-vdW-DF2": [2.01, 2.01, -4.7, -1.1, 1.4], "r²SCAN+rVV10": [2.03, 2.03, -4.9, -1.3, 1.2], "optB88-vdW": [1.93, 1.93, -3.9, -0.4, 2.0], "RPBE": [1.48, 1.48, 1.0, 3.6, 5.4], "log10_prefactor": 16.5}, {"step": "2 H* → H2*, with no saddle by assumption", "times": "17/5", "note": "Many starts of H2* fell apart as they relaxed on the learned potential PET-MAD, so the simulation lets it split and rejoin with no saddle, beside any path that has one. DFT didn't test that.", "reaction_energy_eV": {"rev-vdW-DF2": 0.82, "r²SCAN+rVV10": 0.85, "optB88-vdW": 0.79, "RPBE": 0.76}}, {"step": "H2* → H2(g)", "times": "17/5", "rev-vdW-DF2": [0.26, 0.26, 11.8, 12.2, 12.4], "r²SCAN+rVV10": [0.35, 0.35, 10.9, 11.4, 11.7], "optB88-vdW": [0.2, 0.2, 12.5, 12.7, 12.9], "RPBE": [0.0, 0.0, 13.0, 13.1, 13.1], "log10_prefactor": 14.4}, {"step": "Ni* → Ni(s)", "reaction_energy_eV": {"rev-vdW-DF2": -1.17, "r²SCAN+rVV10": -1.26, "optB88-vdW": -1.11, "RPBE": -1.05}}]}, {"dose": "O2", "sum": "CCHCCHC* + 3/5 CHCCHC* + 77/10 O2(g) → 37/5 CO2(g) + 8/5 H2(g) + 3/5 O*", "steps": [{"step": "CCHCCHC* → CCHC* + CHC*", "rev-vdW-DF2": [0.48, 1.47, -1.6, 1.1, 3.0], "r²SCAN+rVV10": [0.52, 1.54, -2.3, 0.5, 2.5], "optB88-vdW": [0.52, 1.48, -1.6, 1.1, 2.9], "RPBE": [0.51, 1.53, -2.2, 0.6, 2.6], "bonds_at_the_saddle": "C–C 2.15 Å", "log10_prefactor": 14.0}, {"step": "CHCCHC* → CCHC* + CH*", "times": "3/5", "rev-vdW-DF2": [0.42, 1.27, -0.2, 2.1, 3.7], "r²SCAN+rVV10": [0.58, 1.41, -1.7, 0.9, 2.7], "optB88-vdW": [0.39, 1.27, -0.1, 2.1, 3.7], "RPBE": [0.42, 1.29, -0.4, 1.9, 3.6], "bonds_at_the_saddle": "C–C 1.93 Å", "log10_prefactor": 13.3}, {"step": "CCHC* → CHC* + C*", "times": "8/5", "rev-vdW-DF2": [0.23, 1.26, 0.3, 2.6, 4.2], "r²SCAN+rVV10": [0.21, 1.19, 1.1, 3.3, 4.8], "optB88-vdW": [0.25, 1.28, 0.1, 2.5, 4.1], "RPBE": [0.34, 1.33, -0.3, 2.1, 3.8], "bonds_at_the_saddle": "C–C 2.03 Å", "log10_prefactor": 13.8}, {"step": "O2(g) → O2*", "times": "77/10", "rev-vdW-DF2": [-1.67, 0.0, 5.2, 5.1, 5.1], "r²SCAN+rVV10": [-1.82, 0.0, 5.2, 5.1, 5.1], "optB88-vdW": [-1.73, 0.0, 5.2, 5.1, 5.1], "RPBE": [-0.91, 0.0, 5.2, 5.1, 5.1]}, {"step": "O2* → 2 O*, with no saddle by assumption", "times": "77/10", "note": "Many starts of O2* fell apart as they relaxed on the learned potential PET-MAD, so the simulation lets it split and rejoin with no saddle, beside any path that has one. DFT didn't test that.", "reaction_energy_eV": {"rev-vdW-DF2": -3.28, "r²SCAN+rVV10": -3.46, "optB88-vdW": -3.27, "RPBE": -3.09}}, {"step": "CHC* + O* → CHCO*", "times": "13/5", "rev-vdW-DF2": [0.09, 1.81, -5.9, -2.6, -0.2], "r²SCAN+rVV10": [0.19, 1.97, -7.6, -4.0, -1.4], "optB88-vdW": [0.12, 1.82, -6.0, -2.7, -0.3], "RPBE": [-0.1, 1.78, -5.6, -2.3, 0.0], "bonds_at_the_saddle": "C–O 1.85 Å", "log10_prefactor": 13.3}, {"step": "CHCO* → CO* + CH*", "times": "13/5", "rev-vdW-DF2": [-0.83, 0.31, 10.2, 10.8, 11.2], "r²SCAN+rVV10": [-0.58, 0.49, 8.3, 9.2, 9.8], "optB88-vdW": [-0.88, 0.3, 10.3, 10.9, 11.2], "RPBE": [-0.91, 0.24, 10.9, 11.4, 11.7], "bonds_at_the_saddle": "C–C 1.80 Å", "log10_prefactor": 13.5}, {"step": "CH* + O* → HCO*", "times": "16/5", "rev-vdW-DF2": [0.52, 1.46, -2.2, 0.5, 2.4], "r²SCAN+rVV10": [0.6, 1.5, -2.7, 0.2, 2.1], "optB88-vdW": [0.49, 1.47, -2.3, 0.4, 2.4], "RPBE": [0.38, 1.47, -2.3, 0.5, 2.4], "bonds_at_the_saddle": "C–O 1.78 Å", "log10_prefactor": 13.4}, {"step": "HCO* → CO* + H*", "times": "16/5", "rev-vdW-DF2": [-1.26, 0.21, 11.3, 11.7, 11.9], "r²SCAN+rVV10": [-1.22, 0.16, 11.8, 12.1, 12.2], "optB88-vdW": [-1.21, 0.25, 10.9, 11.3, 11.6], "RPBE": [-1.31, 0.22, 11.2, 11.6, 11.8], "bonds_at_the_saddle": "C–H 1.17 Å", "log10_prefactor": 13.5}, {"step": "C* + O* → CO*", "times": "8/5", "rev-vdW-DF2": [-1.17, 1.65, -4.0, -1.0, 1.2], "r²SCAN+rVV10": [-1.05, 1.74, -5.0, -1.8, 0.5], "optB88-vdW": [-1.19, 1.65, -4.0, -1.0, 1.2], "RPBE": [-1.51, 1.6, -3.4, -0.5, 1.6], "bonds_at_the_saddle": "C–O 1.83 Å", "log10_prefactor": 13.6}, {"step": "CO* + O* → CO2*", "times": "37/5", "rev-vdW-DF2": [1.13, 1.62, -3.8, -0.8, 1.4], "r²SCAN+rVV10": [1.22, 1.52, -2.7, 0.1, 2.1], "optB88-vdW": [1.07, 1.62, -3.7, -0.7, 1.4], "RPBE": [0.49, 1.59, -3.4, -0.5, 1.6], "bonds_at_the_saddle": "O–C 1.59 Å", "log10_prefactor": 13.5}, {"step": "CO2* → CO2(g)", "times": "37/5", "rev-vdW-DF2": [0.15, 0.15, 12.5, 12.6, 12.7], "r²SCAN+rVV10": [0.22, 0.22, 11.8, 12.0, 12.2], "optB88-vdW": [0.21, 0.21, 11.9, 12.1, 12.3], "RPBE": [-0.08, 0.0, 13.0, 13.1, 13.1], "log10_prefactor": 14.0}, {"step": "2 H* → H2*, with no saddle by assumption", "times": "8/5", "values": "as above"}, {"step": "H2* → H2(g)", "times": "8/5", "values": "as above"}]}]}, "competing_reactions": {"fastest_steps_of_each_reactant_and_ligand": {"Ni(CH2CHCH2)(Cp)*": [{"step": "Ni(CH2CHCH2)(Cp)* + O* → Ni(CH2CHCH2)* + cyclo[CH(O)CHCHCHCH]*", "note": "Its top isn't a converged saddle, but is held where a learned potential's was.", "rev-vdW-DF2": [-0.42, 0.33, 8.7, 9.3, 9.7], "r²SCAN+rVV10": [-0.42, 0.27, 9.3, 9.8, 10.2], "optB88-vdW": [-0.49, 0.33, 8.7, 9.3, 9.7], "RPBE": [-0.23, 0.42, 7.7, 8.5, 9.0], "log10_prefactor": 12.2}, {"step": "Ni(CH2CHCH2)(Cp)* → Ni(cyclo[CCHCHCHCH])(CH2CHCH2)* + H*", "rev-vdW-DF2": [-1.73, 0.55, 8.1, 9.0, 9.6], "r²SCAN+rVV10": [-1.84, 0.5, 8.6, 9.3, 9.9], "optB88-vdW": [-1.71, 0.53, 8.3, 9.1, 9.7], "RPBE": [-1.18, 0.42, 9.5, 10.1, 10.6], "bonds_at_the_saddle": "C–H 1.65 Å", "log10_prefactor": 13.8}, {"step": "Ni(CH2CHCH2)(Cp)* → Ni(CH2CHCH2)* + (Cp)*", "values": "as above"}, {"step": "Ni(CH2CHCH2)(Cp)* → Ni(CH2CHCH2)Cp(g)", "rev-vdW-DF2": [1.08, 1.08, 5.5, 7.4, 8.8], "r²SCAN+rVV10": [1.18, 1.18, 4.4, 6.5, 8.0], "optB88-vdW": [1.03, 1.03, 6.1, 7.9, 9.1], "RPBE": [-0.55, 0.0, 13.0, 13.1, 13.1], "log10_prefactor": 16.9}], "O2*": [{"step": "O2* → 2 O*", "rev-vdW-DF2": [-3.28, 0.04, 12.4, 12.4, 12.5], "r²SCAN+rVV10": [-3.46, 0.01, 12.7, 12.7, 12.7], "optB88-vdW": [-3.27, 0.04, 12.3, 12.4, 12.4], "RPBE": [-3.09, 0.07, 12.0, 12.1, 12.2], "bonds_at_the_saddle": "O–O 1.51 Å", "log10_prefactor": 12.7}, {"step": "O2* → O2(g)", "rev-vdW-DF2": [1.67, 1.67, -0.8, 2.2, 4.2], "r²SCAN+rVV10": [1.82, 1.82, -2.5, 0.8, 3.1], "optB88-vdW": [1.73, 1.73, -1.4, 1.7, 3.8], "RPBE": [0.91, 0.91, 7.3, 8.9, 10.0], "log10_prefactor": 16.9}], "CH3OH*": [{"step": "CH3OH* → CH3OH(g)", "rev-vdW-DF2": [0.58, 0.58, 10.4, 11.3, 11.9], "r²SCAN+rVV10": [0.75, 0.75, 8.6, 9.8, 10.6], "optB88-vdW": [0.63, 0.63, 9.8, 10.8, 11.5], "RPBE": [0.0, 0.0, 13.0, 13.1, 13.1], "log10_prefactor": 16.4}, {"step": "CH3OH* → CH2OH* + H*", "rev-vdW-DF2": [0.05, 0.81, 5.7, 6.9, 7.7], "r²SCAN+rVV10": [0.02, 0.98, 3.8, 5.4, 6.5], "optB88-vdW": [0.19, 0.91, 4.6, 6.0, 7.0], "RPBE": [0.42, 0.93, 4.5, 5.9, 6.9], "bonds_at_the_saddle": "C–H 1.56 Å", "log10_prefactor": 14.0}, {"step": "CH3OH* → CH3O* + H*", "rev-vdW-DF2": [-0.59, 0.9, 5.5, 6.9, 7.8], "r²SCAN+rVV10": [-0.82, 0.88, 5.8, 7.1, 8.0], "optB88-vdW": [-0.56, 0.95, 5.0, 6.4, 7.4], "RPBE": [-0.31, 1.06, 3.8, 5.4, 6.6], "bonds_at_the_saddle": "O–H 1.31 Å", "log10_prefactor": 14.8}], "CH2CHCH2*": [{"step": "CH2CHCH2* → CH2CHCH* + H*", "values": "as above"}, {"step": "CH2CHCH2* + O* → CH2CHCH* + OH*", "rev-vdW-DF2": [0.22, 1.23, 1.1, 3.2, 4.7], "r²SCAN+rVV10": [0.05, 1.14, 2.0, 3.9, 5.3], "optB88-vdW": [0.23, 1.28, 0.6, 2.7, 4.3], "RPBE": [0.25, 1.26, 0.8, 2.9, 4.4], "bonds_at_the_saddle": "C–H 1.44 Å, H–O 1.28 Å", "log10_prefactor": 14.0}], "(Cp)*": [{"step": "(Cp)* → CHCHCHCHCH*", "values": "as above"}, {"step": "(Cp)* → cyclo[CCHCHCHCH]* + H*", "rev-vdW-DF2": [0.67, 1.19, 2.2, 4.2, 5.6], "r²SCAN+rVV10": [0.68, 1.25, 1.6, 3.7, 5.1], "optB88-vdW": [0.72, 1.24, 1.6, 3.7, 5.2], "RPBE": [0.74, 1.28, 1.2, 3.4, 4.9], "bonds_at_the_saddle": "C–H 1.89 Å", "log10_prefactor": 14.7}, {"step": "(Cp)* + O* → cyclo[CCHCHCHCH]* + OH*", "rev-vdW-DF2": [0.9, 1.54, -1.9, 0.7, 2.5], "r²SCAN+rVV10": [0.72, 1.34, 0.2, 2.5, 4.0], "optB88-vdW": [0.9, 1.58, -2.4, 0.3, 2.2], "RPBE": [0.92, 1.59, -2.5, 0.2, 2.2], "bonds_at_the_saddle": "C–H 1.52 Å, H–O 1.18 Å", "log10_prefactor": 14.2}]}, "the_precursor_alone": {"about": "One dose and purge of the precursor on the clean face at 400 °C, in rev-vdW-DF2's simulation.", "gases_given_off_less_taken_up_per_nm2": {"H2(g)": 6.8, "Ni(CH2CHCH2)Cp(g)": -2.2, "C2H2(g)": 0.0097}, "left_on_each_nm2": {"CCHCHC*": 2.3, "CCHCCHC*": 0.99, "CHCCHC*": 0.78}, "one_of_its_routes": "Ni(CH2CHCH2)Cp(g) → Ni(s) + 2 CCHCHC* + 3 H2(g)", "steps": [{"step": "Ni(CH2CHCH2)Cp(g) → Ni(CH2CHCH2)(Cp)*", "values": "as above"}, {"step": "Ni(CH2CHCH2)(Cp)* → Ni(cyclo[CCHCHCHCH])(CH2CHCH2)* + H*", "values": "as above"}, {"step": "Ni(cyclo[CCHCHCHCH])(CH2CHCH2)* → Ni(CH2CHCH2)* + cyclo[CCHCHCHCH]*", "note": "Its lowest proposed path only rose, with no saddle, so the barrier is a lower bound for that path.", "rev-vdW-DF2": [0.91, 0.91, 4.4, 6.0, 7.1], "r²SCAN+rVV10": [1.04, 1.04, 3.0, 5.0, 6.4], "optB88-vdW": [0.88, 0.88, 4.7, 6.4, 7.4], "RPBE": [0.62, 0.69, 6.1, 7.3, 8.2], "log10_prefactor": 14.0}, {"step": "cyclo[CCHCHCHCH]* → CHCHCHCHC*", "rev-vdW-DF2": [-0.25, 0.58, 7.0, 8.0, 8.7], "r²SCAN+rVV10": [-0.37, 0.61, 6.7, 7.7, 8.5], "optB88-vdW": [-0.23, 0.65, 6.2, 7.4, 8.2], "RPBE": [-0.17, 0.7, 5.7, 6.9, 7.8], "bonds_at_the_saddle": "C–C 1.92 Å", "log10_prefactor": 13.1}, {"step": "CHCHCHCHC* → CHCCHCHC* + H*", "rev-vdW-DF2": [-0.28, 0.75, 6.7, 7.9, 8.8], "r²SCAN+rVV10": [-0.09, 0.98, 4.2, 5.9, 7.0], "optB88-vdW": [-0.24, 0.76, 6.6, 7.8, 8.6], "RPBE": [-0.29, 0.72, 7.0, 8.2, 9.0], "bonds_at_the_saddle": "C–H 1.52 Å", "log10_prefactor": 14.5}, {"step": "CHCCHCHC* → CCHCHC* + CH*", "rev-vdW-DF2": [0.39, 1.11, 1.4, 3.4, 4.8], "r²SCAN+rVV10": [0.41, 1.06, 1.9, 3.8, 5.2], "optB88-vdW": [0.43, 1.18, 0.7, 2.8, 4.3], "RPBE": [0.55, 1.32, -0.8, 1.6, 3.3], "bonds_at_the_saddle": "C–C 1.93 Å", "log10_prefactor": 13.2}, {"step": "Ni(CH2CHCH2)* → Ni* + CH2CHCH2*", "values": "as above"}, {"step": "CH2CHCH2* → CH2CHCH* + H*", "values": "as above"}, {"step": "CH2CHCH* → CHCHCH* + H*", "values": "as above"}, {"step": "CHCHCH* → C2H2* + CH*", "values": "as above"}, {"step": "2 CH* → C2H2*", "values": "as above"}, {"step": "C2H2* → CHC* + H*", "times": "2", "values": "as above"}, {"step": "2 CHC* → CCHCHC*", "values": "as above"}, {"step": "2 H* → H2*, with no saddle by assumption", "times": "3", "values": "as above"}, {"step": "H2* → H2(g)", "times": "3", "values": "as above"}, {"step": "Ni* → Ni(s)", "values": "as above"}]}, "by_thermodynamics": {"about": "Each reactant's most favourable overall reaction by itself or with the film, whatever its rate, among the calculated solids and this network's gases, by rev-vdW-DF2's free energy at 300 °C.", "Ni(CH2CHCH2)Cp": {"reaction": "Ni(CH2CHCH2)Cp(g) → Ni(s) + 11/2 C(s) + 5/2 CH4(g)", "electronic energy, and free energy at 200, 300 and 400 °C with each gas at 1 bar, in eV": {"rev-vdW-DF2": [-4.39, -5.11, -5.25, -5.38], "r²SCAN+rVV10": [-4.53, -5.25, -5.39, -5.52], "optB88-vdW": [-4.5, -5.22, -5.36, -5.49], "RPBE": [-3.59, -4.31, -4.45, -4.57]}, "agreement": "The functionals agree on the sign at 300 °C, where they differ by up to 0.94 eV, or 18% of its mean size."}, "O2": {"reaction": "2 Ni(s) + O2(g) → 2 NiO(s)", "electronic energy, and free energy at 200, 300 and 400 °C with each gas at 1 bar, in eV": {"rev-vdW-DF2": [-2.99, -2.14, -1.96, -1.79], "r²SCAN+rVV10": [-5.02, -4.16, -3.99, -3.82], "optB88-vdW": [-3.4, -2.54, -2.37, -2.2], "RPBE": [-2.08, -1.22, -1.05, -0.88]}, "agreement": "The functionals agree on the sign at 300 °C, where they differ by up to 2.94 eV, or 126% of its mean size."}, "CH3OH": {"reaction": "CH3OH(g) → 1/4 CO2(g) + 3/4 CH4(g) + 1/2 H2O(g)", "electronic energy, and free energy at 200, 300 and 400 °C with each gas at 1 bar, in eV": {"rev-vdW-DF2": [-0.68, -0.99, -1.04, -1.09], "r²SCAN+rVV10": [-0.7, -1.01, -1.06, -1.11], "optB88-vdW": [-0.68, -0.99, -1.04, -1.1], "RPBE": [-0.78, -1.09, -1.15, -1.2]}, "agreement": "The functionals agree on the sign at 300 °C, where they differ by up to 0.11 eV, or 10% of its mean size."}}, "decomposition_in_the_gas": {"method": "Single points in Gaussian bases in our DFT code, on PBE0-D3(BJ) structures, for the single steps that a search with the learned potential OrbMol-v2 found likeliest. Saddles have transition-state theory's rates, and bonds that break without one a ceiling, from rejoining at every collision. The rates are for 10 Pa of the vapour in 100 Pa of N2, and are forward ones alone, so less is lost where the products rejoin. Surfaces, chains and routes of several steps aren't counted, and can be far faster. Against 5 measured rates of silanes' and aluminium alkyls' eliminations at high pressure, the rates were off by a mean factor of 18.1 in ωB97M-V, 19.8 in PBE0-D3(BJ) and 86.0 in r²SCAN-D4. As free-energy barriers, in ωB97M-V, 8 differences between them of over 0.2 eV (0.68 on average) were 29% off, and 100% had the right sign. So ωB97M-V missed our pass mark (tenfold, with differences under 50% off and 85% right in sign). No transition metal's rate was checked, nor the slowing at low pressure. These rates aren't in the simulation.", "Ni(CH2CHCH2)Cp": {"fastest_at_400_°C": "Ni(CH2CHCH2)Cp → NiHCp + CH2CCH2", "doubts": ["Some of these results are doubtful; see the notes after them."], "log10 of a ceiling on the calculated channels' forward rate per second at 200, 300 and 400 °C": {"ωB97M-V": [-7.3, -2.6, 0.7], "PBE0-D3(BJ)": [-8.6, -3.6, -0.2], "r²SCAN-D4": [-12.4, -6.8, -2.9], "ωB97M(2)": [-23.1, -15.6, -10.4], "CCSD(T)": [-15.0, -8.9, -4.7]}, "notes_on_the_results": {"doubts": ["The fastest channel, Ni(CH2CHCH2)Cp → NiHCp + CH2CCH2, needs a change of spin, so its real rate may be lower by many powers of ten.", "ωB97M-V's energy of Ni(CH2CHCH2)Cp → NiHCp + CH2CCH2 is 70 kJ/mol below CCSD(T)'s 337 (both electronic), so the main value is unsure.", "The energy of Ni(CH2CHCH2)Cp → NiHCp + CH2CCH2 by ωB97M(2) lies 97 kJ/mol outside the other functionals' 267 to 313 (all electronic). Either side may be wrong."]}}, "O2": {"fastest_at_400_°C": "O2 → 2 O", "log10 of a ceiling on the calculated channels' forward rate per second at 200, 300 and 400 °C": {"ωB97M-V": [-48.3, -38.7, -32.0], "PBE0-D3(BJ)": [-49.1, -39.4, -32.5], "r²SCAN-D4": [-51.4, -41.2, -34.1], "ωB97M(2)": [-47.9, -38.4, -31.7], "CCSD(T)": [-45.8, -36.6, -30.2]}}, "CH3OH": {"fastest_at_400_°C": "CH3OH → CH3 + OH", "log10 of a ceiling on the calculated channels' forward rate per second at 200, 300 and 400 °C": {"ωB97M-V": [-27.2, -20.1, -15.0], "PBE0-D3(BJ)": [-26.3, -19.3, -14.4], "r²SCAN-D4": [-24.5, -17.9, -13.2], "ωB97M(2)": [-27.5, -20.3, -15.2], "CCSD(T)": [-26.8, -19.7, -14.8]}}}}, "simulated_growth": {"about": "Simulated every 25 °C. Growth is the metal's atoms a nm² in the last cycle, and counts from 0.15. It's unlimited, as in chemical vapour deposition, if it's over 30 or if a dose of the precursor by itself still deposits over a quarter as much after 200 to 1,900 s of it, on the shared steps, which lack any traps or routes that this cycle's add. That deposit may then still be changing, by tenfold or more. What one reactant deposits otherwise is named at about that share, and etching is a net loss of the metal. Such rates assume an endless supply of gas. Self-limited growth needn't be saturated, since the cycle may clear the residues that stop a reactant by itself. A window is where growth is self-limited, the metal's share of the deposit is within 9 at.% of the film's, the precursor doesn't go on depositing with its residues, and no foreign solid is named. One is named only if it's favoured at the end of every dose (in unlimited growth, of the precursor's), among the elements and the incomplete set of compounds, nearly all binary, that were calculated. The face also has to hold over one atom a nm² of each of its foreign elements, even if only in whole ligands, so a solid may be favoured within a window too. Of several, the one that gains most for each of its atoms is named, though another may be more stable. All four functionals put every checked deposition from a halide, a carbonyl or RuO4 too far uphill, by about half of its enthalpy's mean size, so a lack of growth, or etching, may be false even where they agree.", "doubt": "With no Hubbard U, rev-vdW-DF2 forms NiO from its elements with a static energy of -1.50 eV, 40% less in size than r²SCAN+rVV10's -2.51, so it may miss an oxide. The precursor's carbon has no sink in the model's main runs, so any that stays shuts the face, and limits the growth by assumption. A lack of deposition by the precursor alone, or a window's upper end, is therefore no sign that it's stable. In the other limit, if its carbon can also become graphite with no barrier, which may be too easy, the precursor alone first goes on depositing at 300 °C in rev-vdW-DF2. Only bare C atoms and chains become graphite, so any other fragments can jam the face, and delay that by over 100 K. NiO leaves as fast as its vapour pressure in the model allows at 550 to 650 °C in RPBE. That rate is an upper bound, and the pressure can be several powers of ten off, so any etching, onset or end of growth there is unsure. Near or below the simulated amounts of O*, DFT's layers rebuild the face or react, so their saturation is unsure, and a real face may go on reacting. Whether rev-vdW-DF2 has a window rests on which adsorbates are assumed to crowd each other.", "rev-vdW-DF2": {"°C": [100, 150, 200, 250, 300, 350, 400], "Ni in a cycle": [0, 0, 0.27, 1.9, 2.3, 2.1, 1.9], "Ni from the precursor alone, with no sink for its carbon": [0, 0, 0, 0, 0, 0, 0], "Ni from the precursor alone, if its residues can form solids, and its carbon graphite, with no barrier": [0, 0, 0, 0, 3.8, 17, 400], "C left in broken ligands by its first dose": [12, 14, 16, 17, 17, 17, 17], "at_150_°C_where_the_cycles_give_no_growth": {"left_on_each_nm2": {"O*": 9.5, "CHCCHC*": 2.4, "CCHCCHC*": 1.2, "NiO(CH2CHCH2)*": 0.33}, "most_limiting_step": "The face is still slowly filling with C, of which the doses remove less than they bring."}}, "r²SCAN+rVV10": {"°C": [100, 150, 200, 250, 300, 350, 400], "Ni in a cycle": [0.11, 0.033, 0.28, 1.9, 2.2, 1.9, 1.1], "Ni from the precursor alone, with no sink for its carbon": [0, 0, 0.013, 0, 0, 0, 0], "Ni from the precursor alone, if its residues can form solids, and its carbon graphite, with no barrier": [0, 0, 0.021, 2.8, 9.4, 28, 540], "C left in broken ligands by its first dose": [11, 12, 13, 17, 18, 18, 18], "at_175_°C_where_the_cycles_give_no_growth": {"left_on_each_nm2": {"CO*": 9.2, "O*": 4.7, "CHCCHC*": 0.058}, "most_limiting_step": "CO* → CO(g), in the dose and purge of Ni(CH2CHCH2)Cp. Its barrier on the bare face is 2.03 eV. Made ten times faster both ways, it raises the growth a few cycles later from 0.087 to 0.27, the most of 55 tried that pile up no residue. Over the last 20 of 200 more cycles the mean growth is 0.27 with that haste, and 0.087 without."}}, "optB88-vdW": {"°C": [100, 150, 200, 250, 300, 350, 400], "Ni in a cycle": [0, 0, 0.56, 2.3, 2.3, 2.1, 2.0], "Ni from the precursor alone, with no sink for its carbon": [0, 0.0061, 0, 0, 0, 0, 0], "Ni from the precursor alone, if its residues can form solids, and its carbon graphite, with no barrier": [0, 0.0061, 0, 0, 2.7, 14, 260], "earlier_cycles_that_did_grow_where_the_last_doesn't,_if_ten_or_more": {"175 °C": 13}, "C left in broken ligands by its first dose": [12, 13, 16, 16, 17, 17, 17], "at_175_°C_where_the_cycles_give_no_growth": {"left_on_each_nm2": {"O*": 9.5, "CCHCCHC*": 1.9, "CHCCHC*": 1.7, "NiO(CH2CHCH2)*": 0.15}, "most_limiting_step": "The face is still slowly filling with C, of which the doses remove less than they bring."}}, "RPBE": {"outcomes": {"50 to 200 °C": "no growth of Ni, with solid NiO favoured", "225 to 575 °C": "no growth of Ni", "600 to 650 °C": "etching"}, "°C": [100, 150, 200, 250, 300, 350, 400], "Ni in a cycle": [0, 0, 0, 0, 0, 0, 0], "Ni from the precursor alone, with no sink for its carbon": [0, 0, 0, 0, 0, 0, 0], "Ni from the precursor alone, if its residues can form solids, and its carbon graphite, with no barrier": [0, 0, 0, 0, 0, 0, 0], "C left in broken ligands by its first dose": [0, 0, 0, 0, 0, 0, 0], "at_400_°C_where_the_cycles_give_no_growth": {"left_on_each_nm2": {"O*": 5.2}, "most_limiting_step": "Ni(CH2CHCH2)(Cp)* → Ni(cyclo[CCHCHCHCH])(CH2CHCH2)* + H*, in the dose and purge of Ni(CH2CHCH2)Cp. Its barrier on the bare face is 0.42 eV. Made ten times faster both ways, it raises the growth a few cycles later from 9.4e-06 to 6.9e-05, the most of 63 tried that pile up no residue. Over the last 20 of 200 more cycles the mean growth is 6.9e-05 with that haste, and 9.4e-06 without."}}, "rev-vdW-DF2, if every adsorbate crowds every other": {"50 to 300 °C": "no growth of Ni, with solid C favoured", "325 °C": "no growth of Ni, with solid NiO favoured", "350 to 425 °C": "self-limited growth, with solid C favoured", "450 °C": "self-limited growth", "475 to 500 °C": "no growth of Ni", "525 to 650 °C": "self-limited growth"}}, "one_simulated_cycle": {"about": "Cycle 3 of rev-vdW-DF2's simulation at 300 °C, on each nm². Only the largest amounts are given.", "doses": [{"dose": "Ni(CH2CHCH2)Cp", "gases_given_off_less_taken_up": {"H2(g)": 7.7, "CO(g)": 4.9, "Ni(CH2CHCH2)Cp(g)": -2.3, "CO2(g)": 0.014}, "left_after_its_purge": {"CHCCHC*": 2.4, "CCHCHC*": 0.9, "CCHCCHC*": 0.77}}, {"dose": "O2", "gases_given_off_less_taken_up": {"O2(g)": -24, "CO2(g)": 17, "H2O(g)": 3.9, "H2(g)": 0.17}, "left_after_its_purge": {"O*": 9.5}}, {"dose": "CH3OH", "gases_given_off_less_taken_up": {"H2(g)": 82, "CH3OH(g)": -43, "CO(g)": 33, "CO2(g)": 5.7, "H2O(g)": 1.9, "HCHO(g)": 1.2}, "left_after_its_purge": {"CO*": 3.1, "O*": 1.9}}]}, "simulated_window_up_to_400_°C": {"rev-vdW-DF2": "200 to 400 °C", "r²SCAN+rVV10": "250 to 400 °C", "optB88-vdW": "250 to 400 °C", "RPBE": "none", "agreement": "The functionals disagree on whether there is one.", "rev-vdW-DF2, if every adsorbate crowds every other": "none", "what the precursor's own deposition leaves of each window if its carbon can also become graphite with no barrier": {"rev-vdW-DF2": "200 to 275 °C", "r²SCAN+rVV10": "275 °C", "optB88-vdW": "250 to 275 °C"}, "caveat": "Within rev-vdW-DF2's window, a long dose of the precursor by itself favours solid C. It might go on decomposing on that solid, which the model can't show, so a real window may end far lower.", "solids_within_a_cycle": "At 300 °C rev-vdW-DF2 favours solid C after Ni(CH2CHCH2)Cp, by 0.92 eV an atom; and NiO after O2, by 0.41 eV an atom; and C after CH3OH, by 0.58 eV an atom. The model keeps such atoms on top, for another dose to remove, so a real film may be less pure, or that solid.", "self-limited growth, without the window's other conditions": {"rev-vdW-DF2": "175 to 400 °C", "r²SCAN+rVV10": "200 to 400 °C", "optB88-vdW": "200 to 400 °C", "RPBE": "none"}}}